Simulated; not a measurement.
{"property": "binding of a point defect to a dislocation", "host": "Si", "host_structure": "diamond-cubic", "dislocation": "perfect screw dislocation", "burgers_vector": "1/2⟨110⟩, 3.85 Å long", "line": "⟨110⟩", "form": "glide set, reconstructed with a double period, which in r²SCAN lies 0.08 eV/Å above the lowest form found", "defect": "interstitial He", "series": ["Interstitials at the perfect screw dislocation (glide set) in Si, by defect", "Interstitial He at the dislocations of Si, by dislocation", "Interstitial He at the perfect screw dislocation (glide set) in diamond-cubic elements, by host"], "definition": "The defect's energy in the perfect crystal less that at its best place found at the core, each over the same cell without it, so that a positive value means attraction. The defect is defined by the atoms added and removed, and may take any shape. The main value has the Fermi level at the middle of each method's own gap, and on each side the charge that HSE06 makes stable there, among those found. The cores' own bands keep their filling.", "cell": "A periodic cell of 576 atoms, 15.4 Å long along the line, has two straight dislocations of opposite sign. Each lies 19 Å from the nearest other, and the cell was strained to cancel its mean stress, except along the line. They were begun undissociated, and the cell is too small for widely split partials. One dislocation takes the defect.", "method": "Plane-wave PAW DFT in our DFT code, at 0 K, with no vibrations or spin–orbit coupling. Every run has a cutoff of 330 eV (the middle of its fade, and below the program's default for many elements) and Gaussian smearing of 0.01 eV. r²SCAN relaxed the structures, at its own lattice. The values in HSE06 and a dielectric-dependent r²SCAN hybrid (8.5% exact exchange, which is 1/ε∞ in r²SCAN) are single points on those. Each supercell's energy follows our DFT code's search for lower electronic states, magnetic ones included. The reference is a perfect supercell of 576 atoms with the same length along the line. Forces are under 0.02 eV/Å, at the k-point (¼, ¼, ¼). Charged cells have Kumagai and Oba's correction, with r²SCAN's static permittivity (a mean of 11.7), and the two cells are aligned by the potential at the atoms farthest from the cores. A charge counts only where our own test finds its carriers bound to the defect, and not spread through the cell or along a core. A carrier that only a hybrid's own relaxation would trap is missed.", "search": "At the core the learned potential PET-MAD made 96 relaxations, from unlike hollows and other places and from random leaps. At each charge of the main search another learned potential relaxed 76 starts. DFT relaxed 7 structures: the lowest of those, and at other charges its own lowest. The perfect crystal was searched likewise, with 2 in DFT.", "known_errors": "This kind of calculation missed its small check against measurements. In Si, r²SCAN binds neutral O 44% and neutral B 90% more strongly than measured, and neutral Au 53% more weakly, though measurements average over sites. A weaker check of sites, mostly against images of nitride alloys, passed with 9 of 10: in eight cases in GaN, AlN and diamond (four from one experiment) r²SCAN puts the solute on the observed side of the core, as its size alone would, and in GaN it picks the dislocation that gathers more Al, but not the one that gathers more Mg. Binding energies in other hosts, and the charge levels, are unchecked. In 15 repeats, a cell with 1.8 times the atoms changed r²SCAN's binding by 0.025 eV (3%) on average, and by up to 0.08 eV (20%) for a charged dopant in GaAs. In 5, a longer line changed it by 0.016 eV (1%) on average. In 29 random cases, two searches from different seeds, one twice as wide and neither with exchanges of atoms, gave main values within 0.05 eV in 25. For a vacancy and an interstitial in SiC they differed by 0.6 and 0.7 eV (19 and 66%). In 6 cases the energy at some charge differed by over 0.1 eV, so the other charges and the levels are less sure. On 67 bindings in 14 semiconductors, r²SCAN in VASP differed by 0.024 eV (2%) on average, and at most by 0.18 eV (43%), for Cu in InP. That leaves out five in which VASP ended in another spin state, and those in which it gave no value. In 58 tests of r²SCAN, PBEsol and RPBE on small cells, these settings gave forces within 0.5% of those at 600 eV with the default cores.", "doubts": ["Some of these results are doubtful; see the notes after them."], "charge": {"at_the_core": 0, "in_the_perfect_crystal": 0}, "binding_energy_eV": {"r²SCAN": 0.65, "HSE06": 0.61, "dielectric-dependent r²SCAN hybrid": 0.65}, "agreement": "All find attraction. They span 0.04 eV, or 6% of their mean size.", "by_charge": {"+2": {"r²SCAN at the core": "leaves holes in a band", "r²SCAN in the perfect crystal": "not calculated"}, "0": {"r²SCAN at the core": "12 Si at 2.68–3.33 Å, 0.0 μB", "r²SCAN in the perfect crystal": "10 Si at 2.40–2.74 Å, 0.0 μB", "binding_eV": {"r²SCAN": 0.65, "HSE06": 0.61}}, "−2": {"r²SCAN at the core": "leaves electrons in a band", "r²SCAN in the perfect crystal": "not calculated"}}, "charge_levels": {"about": "Transitions between the charges that count, in eV above the perfect crystal's valence edge, so with no shallow, hydrogen-like ones. HSE06 has only the charges that r²SCAN makes stable in or near its gap, at the core or in the crystal. The core's are given only within the window in which the clean core stays neutral, as judged by the clean array's bands and by opening a bond to trap two carriers.", "r²SCAN": {"crystal's_gap": 0.77, "in_the_perfect_crystal": "none found", "window": [0.21, 0.57], "at_the_core": "none found", "binding_eV_with_the_Fermi_level_at_the_window's_ends": [0.65, 0.65]}, "HSE06": {"crystal's_gap": 1.15, "in_the_perfect_crystal": "none found", "window": [0.22, 0.95], "at_the_core": "none found", "binding_eV_with_the_Fermi_level_at_the_window's_ends": [0.61, 0.61]}}, "by_place": {"about": "r²SCAN's binding at each unlike place that it relaxed, with the charge 0 there and in the perfect crystal.", "columns": ["x from the core's middle (Å)", "y", "the clean site's volume (% over the crystal's)", "nearest atoms", "binding (eV)"], "rows": [[1.5, 1.3, 2.8, "12 Si at 2.68–3.33 Å", 0.65], [3.3, 2.2, 2.1, "11 Si at 2.66–3.31 Å", 0.5], [-1.2, 0.9, 3.6, "10 Si at 2.66–3.09 Å", 0.45], [0.3, 1.6, 2.9, "8 Si at 2.50–2.84 Å", 0.35]]}, "structures_in_r²SCAN": {"about": "Of the main states. Atoms are given in Å from the guest, with z along the line, and at the core y normal to {111}. The crystal's nearest neighbours are 2.36 Å apart. An interstitial's clean site is the six nearest atoms of the clean cell. A Löwdin charge depends on its basis, and suits only a comparison of the two places.", "clean_core": {"period_ang": 7.7, "in_7.70_ang_of_line": {"rings_of_3_4_5_or_7_atoms": {"5": 4, "7": 8}, "atoms_without_their_four_usual_neighbours": {}}, "shortest_and_longest_bonds_ang": {"Si–Si": [2.29, 2.52]}, "least_and_greatest_bond_angle_deg": [92, 126]}, "at_the_core": {"ang_from_the_core's_middle": 2.0, "clean_site's_Voronoi_volume_percent_over_the_crystal's": 2.8, "electron's_potential_energy_at_the_clean_site_over_the_far_atoms'_eV": -0.11, "nearest_atoms": "12 Si at 2.68–3.33 Å", "host_atoms_that_moved_over_0.3_bonds": 2, "Lowdin_charge_e": 0.04, "moment_added_to_the_cell_muB": 0.0, "atoms": ["He 0.00 0.00 0.00", "Si 1.40 -1.09 -2.01", "Si -0.22 2.51 0.99", "Si 1.38 -0.88 2.17", "Si -2.34 -0.76 -1.25", "Si -2.35 -0.68 1.28", "Si -0.22 2.43 -1.47", "Si 2.37 -1.68 0.10", "Si 1.47 1.22 -2.46", "Si -0.73 -1.81 2.53", "Si 1.13 1.47 2.63", "Si -2.34 1.64 1.61", "Si -0.75 -1.84 -2.68", "Si -2.33 1.52 -1.94"]}, "in_the_perfect_crystal": {"nearest_atoms": "10 Si at 2.40–2.74 Å", "host_atoms_that_moved_over_0.3_bonds": 0, "Lowdin_charge_e": 0.06, "moment_added_to_the_cell_muB": 0.0, "relaxation_volume_from_the_cell's_pressure_ang3": 4.4, "atoms": ["He 0.00 0.00 0.00", "Si 2.27 0.80 0.00", "Si -1.13 0.80 -1.96", "Si -1.13 0.80 1.96", "Si 0.00 -2.41 0.00", "Si 1.12 1.58 -1.93", "Si 1.12 1.58 1.93", "Si 2.23 -1.58 0.00", "Si -1.12 -1.58 -1.93", "Si -1.12 -1.58 1.93", "Si -2.23 1.58 0.00"]}}, "notes_on_the_results": {"doubts": ["With the guest taken out again, the dislocation relaxed up to 0.46 eV below the clean cell in r²SCAN. In every method such a fall is taken off the binding of each state whose core has changed in that way, which for the main one is 0.46 eV in r²SCAN, 0.51 eV in HSE06 and 0.49 eV in the dielectric-dependent r²SCAN hybrid. A state that is only about halfway there is unsure by the whole fall, and a level includes any difference between its two charges' falls."]}, "run_times": ["r²SCAN relaxation of the host alone in the dipole's cell, with a search for lower electronic states, in our DFT code (576 atoms): 301 s on 32 vCPUs (AMD EPYC).", "a search of a defect's sites and shapes, with the learned potential PET-MAD, 2 runs (576 atoms): 179 to 393 s each on 16 vCPUs (AMD EPYC).", "r²SCAN relaxation of the defect in the dipole's cell, with a search for lower electronic states, in our DFT code, 7 runs (577 atoms): 25 to 37 s each on one H100.", "relaxations with a learned potential, and not DFT, 6 runs (577 atoms): 9 to 17 s each on one shared H100.", "r²SCAN relaxation of the host after the guest has left, in the dipole's cell, with a search for lower electronic states, in our DFT code (576 atoms): 25 s on one H100.", "HSE06 single point of the defect in the dipole's cell, with a search for lower electronic states, in our DFT code (577 atoms): 48 s on one H100.", "HSE06 single point of the host alone in the dipole's cell, with a search for lower electronic states, in our DFT code (576 atoms): 44 s on one H200.", "HSE06 single point of the host after the guest has left, in the dipole's cell, with a search for lower electronic states, in our DFT code (576 atoms): 45 s on one H100.", "r²SCAN relaxation of carriers that the clean core traps, in the dipole's cell, with a search for lower electronic states, in our DFT code, 2 runs (576 atoms): 362 to 719 s each on 32 vCPUs (AMD EPYC).", "dielectric-dependent r²SCAN hybrid single point of the defect in the dipole's cell, with a search for lower electronic states, in our DFT code (577 atoms): 60 s on one H100.", "dielectric-dependent r²SCAN hybrid single point of the host alone in the dipole's cell, with a search for lower electronic states, in our DFT code (576 atoms): 59 s on one H200.", "dielectric-dependent r²SCAN hybrid single point of the host after the guest has left, in the dipole's cell, with a search for lower electronic states, in our DFT code (576 atoms): 58 s on one H100.", "r²SCAN relaxation of the host alone in the perfect supercell, with a search for lower electronic states, in our DFT code (576 atoms): 321 s on 32 vCPUs (AMD EPYC).", "r²SCAN relaxation of the defect in the perfect supercell, with a search for lower electronic states, in our DFT code, 2 runs (577 atoms): 25 to 29 s each on one H100.", "HSE06 single point of the defect in the perfect supercell, with a search for lower electronic states, in our DFT code (577 atoms): 46 s on one H100.", "HSE06 single point of the host alone in the perfect supercell, with a search for lower electronic states, in our DFT code (576 atoms): 47 s on one H100.", "dielectric-dependent r²SCAN hybrid single point of the defect in the perfect supercell, with a search for lower electronic states, in our DFT code (577 atoms): 60 s on one H100.", "dielectric-dependent r²SCAN hybrid single point of the host alone in the perfect supercell, with a search for lower electronic states, in our DFT code (576 atoms): 56 s on one H200."]}